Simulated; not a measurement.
{"formula": "Cs2PbO3", "space_group": "Cmcm", "property": "lattice thermal conductivity", "of": {"temperature_K": 300}, "method": {"name": "the phonons' Boltzmann equation with three-phonon, four-phonon and isotope scattering, and wave-like tunnelling between branches, on forces from r²SCAN", "program": "The DFT code, phono3py 4.13 and FourPhonon 1.3, with our own scripts for the force constants", "known_error": "In our tests near 300 K, some in PBEsol, crystals that were too anharmonic for this method or had imaginary modes came out at 0.3 to 4 times the measured value."}, "notes": ["The crystal is taken as perfectly ordered, and any mixing of its elements on one kind of site, as in a solid solution, would usually lower the conductivity, and greatly if their masses differ widely.", "An element's sites are numbered in the order in which the structure lists them.", "Wavevectors q are in the reciprocal axes of the conventional cell.", "The vibrations are calculated without spin–orbit coupling, which can shift them with such heavy atoms.", "The remaining notes are on the crystal's structure and ground state.", "The gap in r²SCAN is typically 20 to 30% too narrow, by our tests."], "caution": "Some of these results are doubtful; see the notes after them.", "values": {"conductivity_W_per_m_K": null}, "structure": {"cell": {"a": 11.381, "b": 7.843, "c": 6.087}, "sites": [["Cs", "8g", 0.1627, 0.1459, 0.25], ["Pb", "4c", 0, 0.5889, 0.25], ["O", "4c", 0, 0.849, 0.25], ["O", "8e", 0.3757, 0, 0]], "relaxed_in": "r²SCAN", "starting_structure": "a calculated one from the Materials Project"}, "ground_state": {"method": "r²SCAN", "program": "dft", "energy_above_hull_meV_per_atom": 0, "magnetic_order": "none"}, "notes_on_the_results": {"notes": ["The conductivity isn't settled, since at 300 K the calculated widths of its phonons are on average 20.5% of their frequencies, counting none as over 100%, and we trust this perturbation theory only up to 8%. Without four-phonon scattering, whose calculated rates are unsure once they are so high, the mean width would be 7.2%. The fitted force constants give no imaginary phonon.", "The solution itself came to 0.62 W/(m K), as a mean over directions. That and the figures below may be far off, and count as no values. In our tests, crystals that were too anharmonic mostly came out at 0.4 to 0.9 times their measured conductivities, but CuI at 4 times. The force constants were fitted to the forces in 118 randomly displaced supercells, with Born charges found by perturbation theory with r²SCAN.", "By direction, the solution came to 0.38 W/(m K) along a, 0.49 along b and 0.99 along c.", "The heat capacity is 1.63 MJ/(m³ K). In displacements as large as classical thermal motion's, the cubic forces are 23% of the harmonic ones. The strongest bonds set that figure, which says little of a loosely held atom. Over all the modes, most of which carry little heat, the phonons' widths are on average 20.5% of their frequencies, and would be 7.2% without four-phonon scattering. Four-phonon collisions make 38% of the scattering of those that carry the heat.", "Half of the heat is carried by phonons below 142 cm⁻¹, and nine tenths below 416, in a spectrum that reaches 601 and whose widest gap runs from 514 to 563. Half is carried by free paths of over 0.94 nm, in modes that hold 6.5% of the heat capacity. Half is carried by phonons that are faster than 2.0 km/s, and half by those that live longer than 0.35 ps. These medians follow whichever modes still carry the heat, so more scattering can raise them. Those figures are of the mean over directions. In the worst one, half of the heat is carried by modes that hold 0.89% of the heat capacity, and the carriers' velocities have a median component that way of 1.2 km/s, and their lifetimes a median of 0.87 ps. In the best, those are 4.1%, 2.2 km/s and 0.30 ps.", "By frequency, in steps of 50 cm⁻¹ from zero, the shares of the heat are 34, 11, 6, 9, 5, 5, 10, 8 and 7%, with 5% above 450. By branch, counted from the lowest at each wavevector, the first 6 carry 7, 14, 7, 3, 1 and 3%, and the other 30 together 64%.", "These are the 8 modes with the largest shares of the heat on this mesh of 770 wavevectors, each with its number of equivalent wavevectors, its frequency, speed and lifetime, and their joint share: branch 2 at q = (1/5, 0, 1/11), ×4, 17 cm⁻¹, 2.3 km/s, 12 ps, 2.1%; branch 2 at q = (1/5, 0, 0), ×2, 8 cm⁻¹, 1.4 km/s, 41 ps, 1.8%; branch 2 at q = (0, 0, 1/11), ×2, 10 cm⁻¹, 1.9 km/s, 23 ps, 1.6%; branch 2 at q = (1/5, 1/7, 1/11), ×8, 20 cm⁻¹, 2.0 km/s, 5.3 ps, 1.4%; branch 3 at q = (1/5, 1/7, 1/11), ×8, 28 cm⁻¹, 2.6 km/s, 3.0 ps, 1.3%; branch 3 at q = (0, 1/7, 1/11), ×4, 27 cm⁻¹, 3.3 km/s, 3.1 ps, 1.2%; branch 3 at q = (0, 0, 1/11), ×2, 19 cm⁻¹, 3.5 km/s, 5.2 ps, 1.1%; branch 2 at q = (1/5, 1/7, 0), ×4, 15 cm⁻¹, 1.8 km/s, 6.1 ps, 0.7%. The modes nearest Γ also stand for the longer waves that the mesh misses, so their shares, and those of the lowest frequencies, depend on the mesh. The four-phonon rates are sampled at random, so the lifetime and share of a mode that is scattered mostly that way can be far off.", "It would be 70% higher without four-phonon scattering, the same with one isotope of each element, and 3% lower by relaxation times, which treat every collision as resisting the flow. Tunnelling between modes gives 41% of it, or 0.26 W/(m K), which is left out of the shares of the heat above. Our own correction for the longest sound waves, which phono3py's mesh samples poorly, gives 3% of the conductivity. In grains of 100 nm, whose walls scatter every phonon, it is 0.60 W/(m K), or 97% as much. That includes 0.26 W/(m K) of tunnelling, which was calculated again with the walls' scattering added to the modes' widths. Of the heat in those grains, tunnelling aside, half is carried below 153 cm⁻¹ and nine tenths below 419, and the lowest three branches carry 27%. With tunnelling, the conductivity within such a grain is 0.36 W/(m K) along a, 0.48 along b and 0.97 along c. Tunnelling isn't calculated again for the mean values without four-phonon scattering and with one isotope of each element, but is held at 0.26 W/(m K).", "By the fitted force constants, the lowest optical mode at Γ is 14 cm⁻¹, moving the atoms mostly along c, with 50% of its kinetic energy on O (42% on O1), 32% on Cs and 19% on Pb; and the lowest mode of the waves that double the cell, at the zone-boundary point q = (1, 0, 0), is 7 cm⁻¹, moving the atoms mostly along c, with 93% of its kinetic energy on Cs. Under 40 cm⁻¹ the fit can be off by tens of cm⁻¹, and can hide a weak instability. A mode can be low because its atoms are heavy, so these shares needn't show which atom is held most loosely.", "At 300 K its phonons are strongly damped. Heat then also shifts their frequencies, which is left out, and can change the value by a third or more.", "In its harmonic spectrum, by frozen waves, a mode at Γ or on the zone's boundary is too soft, beside the calculation's noise, to be sure of its frequency or that it's real."]}, "run_times": {"this_property": ["Drawing of randomly displaced supercells: 2 s on 4 vCPUs (AMD EPYC).", "r²SCAN single point, 52 runs: from 9 s (60 atoms, 4 k-points) to 19 s (60 atoms, 2×2×2 k-mesh) on 16 vCPUs (AMD EPYC), summing to 10 min.", "r²SCAN single point, 70 runs: from 14 s (36 atoms, 4 k-points) to 28 s (36 atoms, 2×2×2 k-mesh) on 4 vCPUs (AMD EPYC), summing to 25 min.", "r²SCAN DFPT permittivity and Born charges with their ground state (12 atoms, 72 k-points, further k-points of its own for the field's response): 15 s on 16 vCPUs (AMD EPYC).", "phono3py and FourPhonon, phonon Boltzmann transport with three-phonon scattering and randomly sampled four-phonon processes, after a fit of force constants to given forces (12 atoms, 770 three-phonon q-points): 4.0 min on 16 vCPUs (AMD EPYC).", "Together these used 5.5 vCPU-hours."]}}